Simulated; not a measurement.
{"formula": "Cs5IrO6", "space_group": "C2/m", "property": "Bader charges", "method": {"name": "r²SCAN, with Bader's analysis of the density", "program": "our DFT code", "known_error": "In our tests on over 100 crystals, our DFT code's and VASP's mean charges of an element differed by 0.01 e in the median, and by about 0.3 e at most, in perchlorates, where our DFT code's match a calculation with all the electrons."}, "notes": ["A Bader charge is not an oxidation state: in a salt it's usually smaller, and in an alloy it also counts how the atoms share the space.", "Our own script averages the atoms' charges, and gives any maximum of the density on a bond between two like atoms of a non-metal or metalloid to those atoms.", "Electrons between the atoms, as in an electride, count as an atom's unless the density has a maximum there.", "The values leave out spin–orbit coupling.", "The remaining notes are on the crystal's structure and ground state.", "Without a U, r²SCAN can turn an insulating oxide or halide with moments into a metal.", "The magnetic orders were compared without spin–orbit coupling, which is strong on Ir, and can change which is lowest.", "r²SCAN can give a metal moments that are too large, or that the real one lacks, and can choose the wrong order."], "caution": "The crystal's structure or ground state is in some doubt; see the notes after the results.", "values": {"mean_charges_e": {"Cs": 0.83, "Ir": 2.37, "O": -1.09}, "mean_basin_volumes_Å3": {"Cs": 32.7, "Ir": 10.6, "O": 14.9}}, "structure": {"cell": {"a": 6.99, "b": 12.01, "c": 6.738, "beta": 111.21}, "sites": [["Cs", "2a", 0, 0, 0], ["Cs", "4g", 0, 0.3371, 0], ["Cs", "4h", 0, 0.1684, 0.5], ["Ir", "2d", 0, 0.5, 0.5], ["O", "4i", 0.3343, 0, 0.6794], ["O", "8j", 0.1731, 0.3876, 0.6772]], "relaxed_in": "r²SCAN", "starting_structure": "a calculated one from the Alexandria database"}, "ground_state": {"method": "r²SCAN", "program": "our DFT code", "energy_above_hull_meV_per_atom": 17, "magnetic_order": "ferromagnetic", "kind_of_order_is_decided_in_this_method": false}, "notes_on_the_results": {"notes": ["The remaining notes are on the crystal's structure and ground state.", "The magnetic order is undecided, since the lowest states are too close to rank with confidence."]}, "run_times": {"this_property": ["Our DFT code, r²SCAN single point with Bader charges (12 atoms, 384 k-points, spin-polarised): 85 s on 16 vCPUs (Intel Xeon)."]}}